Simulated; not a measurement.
{"series": "Exchange of NEt2 in Si(NEt2)4 with a co-reactant, in the gas", "what_changes": "the co-reactant", "about": "These values are gathered from the members' own records, and the series may have further members that aren't given here. A pair of members is compared in the methods that have both. The methods disagree on it if two put it in opposite orders, each by more than any stated margin, and it's otherwise too close to tell if one is within that margin. Signs are counted likewise. A percentage is null where the mean size is within the margin. Agreement between methods doesn't show that they're right.", "quantities": [{"quantity": "the reaction's enthalpy at 298 K, in kJ/mol", "methods_and_checks": ["Single points, in Gaussian bases, on PBE0-D3(BJ) structures, with shared vibrational and spin–orbit terms. CCSD(T) is in a triple-zeta basis, with MP2's correction to quadruple zeta. A member may never have been made. The check that follows covers only the members that are marked as within it. On 30 measured exchange enthalpies (nearly all the mean, per ligand, of replacing all of a centre's halides, methyls or hydrides with HF or water), ωB97M-V is off by a mean of 5 kJ/mol (11%), and passes the marks that were set beforehand."], "members": [{"member": "HF, which leaves F on the centre and gives H–NEt2", "ωB97M-V": -98.1, "PBE0-D3(BJ)": -101.2, "r²SCAN-D4": -111.5, "ωB97M(2)": -100.1}, {"member": "NH3, which leaves NH2 on the centre and gives H–NEt2", "ωB97M-V": 6.4, "PBE0-D3(BJ)": -1.6, "r²SCAN-D4": -1.0, "ωB97M(2)": 3.7}, {"member": "H2O, which leaves OH on the centre and gives H–NEt2", "ωB97M-V": -39.6, "PBE0-D3(BJ)": -45.7, "r²SCAN-D4": -50.5, "ωB97M(2)": -42.6}, {"member": "H2S, which leaves SH on the centre and gives H–NEt2", "ωB97M-V": 2.1, "PBE0-D3(BJ)": -15.1, "r²SCAN-D4": -8.8, "ωB97M(2)": -2.5}], "agreement": {"margin": 4.0, "all methods": {"on_each_member's_sign": {"agree": 2, "disagree": 0, "too_close_to_tell": 2}, "on_each_pair's_order": {"agree": 6, "disagree": 0}}, "PBE0-D3(BJ) against ωB97M-V": {"on_each_member's_sign": {"agree": 2, "disagree": 0, "too_close_to_tell": 2}, "on_each_pair's_order": {"agree": 6, "disagree": 0}, "mean_difference": -8.6, "mean_absolute_difference_as_percent_of_the_mean_size": 23.5, "mean_absolute_difference_in_changes_between_members_as_percent_of_their_mean_size": 12.4}, "r²SCAN-D4 against ωB97M-V": {"on_each_member's_sign": {"agree": 2, "disagree": 0, "too_close_to_tell": 2}, "on_each_pair's_order": {"agree": 6, "disagree": 0}, "mean_difference": -10.7, "mean_absolute_difference_as_percent_of_the_mean_size": 29.1, "mean_absolute_difference_in_changes_between_members_as_percent_of_their_mean_size": 5.1}, "ωB97M(2) against ωB97M-V": {"on_each_member's_sign": {"agree": 2, "disagree": 0, "too_close_to_tell": 2}, "on_each_pair's_order": {"agree": 6, "disagree": 0}, "mean_difference": -3.08, "mean_absolute_difference_as_percent_of_the_mean_size": 8.4, "mean_absolute_difference_in_changes_between_members_as_percent_of_their_mean_size": 2.3}}}, {"quantity": "the saddle point's enthalpy over the separate reactants at 298 K, in kJ/mol", "methods_and_checks": ["Single points, in Gaussian bases, on PBE0-D3(BJ) structures, with shared vibrational and spin–orbit terms. CCSD(T) is in a triple-zeta basis, with MP2's correction to quadruple zeta. A member may never have been made. The check that follows covers only the members that are marked as within it. A check on 9 measured activation energies (of β-hydride elimination from alkyls of B, Al and Ga, and of the decay of SiH4, Si2H6 and GeH4) missed its marks, as only 5 gave a saddle in PBE0. With ωB97M-V added for such saddles, 9 of the same cases give one, and ωB97M-V is off by a mean of 10 kJ/mol (6.3%), and most on Si2H6, whose saddle lies under its products. Its changes between like molecules are 83% off, and too few are clear for a verdict. Any complex of the two reactants isn't calculated here. Where a Lewis acid meets a base such as NH3 or H2O, the barrier from their complex can be higher by 100 kJ/mol or more."], "members": [{"member": "HF, which leaves F on the centre and gives H–NEt2", "ωB97M-V": 41.8, "PBE0-D3(BJ)": 43.4, "r²SCAN-D4": 34.8, "ωB97M(2)": 43.3}, {"member": "NH3, which leaves NH2 on the centre and gives H–NEt2", "ωB97M-V": 182.4, "PBE0-D3(BJ)": 171.4, "r²SCAN-D4": 171.0, "ωB97M(2)": 182.5}, {"member": "H2O, which leaves OH on the centre and gives H–NEt2", "ωB97M-V": 115.2, "PBE0-D3(BJ)": 111.2, "r²SCAN-D4": 105.2, "ωB97M(2)": 115.5}, {"member": "H2S, which leaves SH on the centre and gives H–NEt2", "ωB97M-V": 175.6, "PBE0-D3(BJ)": 164.6, "r²SCAN-D4": 171.7, "ωB97M(2)": 177.7}], "agreement": {"margin": 4.0, "all methods": {"on_each_member's_sign": {"agree": 4, "disagree": 0}, "on_each_pair's_order": {"agree": 5, "disagree": 0, "too_close_to_tell": 1}}, "PBE0-D3(BJ) against ωB97M-V": {"on_each_member's_sign": {"agree": 4, "disagree": 0}, "on_each_pair's_order": {"agree": 6, "disagree": 0}, "mean_difference": -6.1, "mean_absolute_difference_as_percent_of_the_mean_size": 5.4, "mean_absolute_difference_in_changes_between_members_as_percent_of_their_mean_size": 9.3}, "r²SCAN-D4 against ωB97M-V": {"on_each_member's_sign": {"agree": 4, "disagree": 0}, "on_each_pair's_order": {"agree": 5, "disagree": 0, "too_close_to_tell": 1}, "mean_difference": -8.08, "mean_absolute_difference_as_percent_of_the_mean_size": 6.3, "mean_absolute_difference_in_changes_between_members_as_percent_of_their_mean_size": 5.3}, "ωB97M(2) against ωB97M-V": {"on_each_member's_sign": {"agree": 4, "disagree": 0}, "on_each_pair's_order": {"agree": 6, "disagree": 0}, "mean_difference": 1.0, "mean_absolute_difference_as_percent_of_the_mean_size": 0.8, "mean_absolute_difference_in_changes_between_members_as_percent_of_their_mean_size": 1.5}}}]}